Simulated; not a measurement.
{"formula": "CuMnIO6", "space_group": "P4_2nm", "property": "relaxed structure and formation energy", "method": {"name": "r²SCAN", "program": "dft", "known_error": "On oxides and halides in our tests, it missed measured formation enthalpies by 0.07 eV per atom and volumes by 1% on average. Its competing phases and elements may have used any of our builds. Put on one zero, their energies agreed within 0.13 meV per atom in nine of ten, but about one magnetic run in fifty ended in another state."}, "notes": ["A learned potential took the relaxation's first steps, and DFT finished it. No distortion of lower symmetry was looked for, except any that an order of spins or orbitals brings, so the crystal may be unstable against one.", "The values with spin–orbit coupling rest on a further run, with no atom moved and the spins started along c. All the others leave it out.", "The hull is built from a list of measured and predicted phases of these elements, in the same method. Most of those were relaxed by a learned potential and then loosely by DFT, which in a few left the potential's cell as it was.", "In our tests the cohesive energies of 22 transition metals missed by 0.4 eV per atom on average, and a compound carries its elements' errors in proportion.", "A label such as O1 counts that element's sites, in the structure's order.", "Our list of phases has no other structure of this formula, so none was compared.", "r²SCAN can choose the wrong magnetic order, or give one to a crystal that really has none."], "caution": "Some of these results are doubtful; see the notes after them.", "values": {"formation_energy_eV_per_atom": -0.86, "energy_above_hull_meV_per_atom": 95, "cohesive_energy_eV_per_atom": 3.69, "band_gap_eV": 0.29, "gap_is_direct": false, "least_direct_gap_eV": 0.32, "density_g_per_cm3": 5.86, "volume_Å3_per_atom": 10.75, "magnetic_order": "antiferromagnetic", "kind_of_order_is_decided_in_this_method": true, "net_moment_μB_per_formula_unit": 0.0, "formation_energy_with_spin_orbit_eV_per_atom": -0.851, "band_gap_with_spin_orbit_eV": 0.29, "dimensions_of_bonding": 3, "is_polar": true, "nearest_neighbours_Å": {"I–O": 1.9, "Mn–O": 1.94, "Cu–O": 2.0}, "neighbours": {"Cu": "6 O (2 at 2.00, 2 at 2.03 and 2 at 2.08 Å) [CuO₆ octahedron, angles 79 to 99°]", "Mn": "6 O (2 at 1.94, 2 at 1.98 and 2 at 2.03 Å) [MnO₆ octahedron, angles 78 to 98°]", "I": "6 O (2 at 1.90, 2 at 1.92 and 2 at 1.94 Å) [IO₆ octahedron, angles 79 to 99°]", "O1": "1 I at 1.92 Å, 1 Mn at 1.94 Å and 1 Cu at 2.08 Å", "O2": "1 I at 1.90 Å, 1 Cu at 2.00 Å and 1 Mn at 2.03 Å", "O3": "1 I at 1.94 Å, 1 Mn at 1.98 Å and 1 Cu at 2.03 Å"}, "shortest_distances_of_other_pairs_Å": {"Cu–Mn": 2.94}, "lowest_mixture_of_other_formulas": [{"formula": "Cu(IO3)2", "space_group": "P2_1/m", "share_of_atoms": 0.5, "formation_energy_eV_per_atom": -0.397, "structure_is_from": "the Materials Project"}, {"formula": "MnO2", "space_group": "P4_2/mnm", "share_of_atoms": 0.333, "formation_energy_eV_per_atom": -2.008, "structure_is_from": "the Materials Project"}, {"formula": "Cu3O4", "space_group": "P2_1/c", "share_of_atoms": 0.13, "formation_energy_eV_per_atom": -0.668, "structure_is_by_analogy": true}, {"formula": "O2", "space_group": "C2/m", "share_of_atoms": 0.037, "formation_energy_eV_per_atom": -0.028, "structure_is_from": "the Materials Project"}], "energy_above_that_mixture_meV_per_atom": 95}, "structure": {"cell": {"a": 4.663, "c": 8.899}, "sites": [["Cu", "2a", 0, 0, 0], ["Mn", "2a", 0, 0, 0.3308], ["I", "2a", 0, 0, 0.6669], ["O", "4c", 0.185, 0.185, 0.5004], ["O", "4c", 0.1925, 0.1925, 0.8256], ["O", "4c", 0.2058, 0.2058, 0.1693]], "relaxed_in": "r²SCAN", "before_relaxation": {"source": "a calculated one from the Alexandria database", "space_group": "P4_2nm", "cell": {"a": 4.702, "c": 9.18}, "sites": [["Cu", "2a", 0, 0, 0], ["Mn", "2a", 0, 0, 0.331], ["I", "2a", 0, 0, 0.6666], ["O", "4c", 0.1892, 0.1892, 0.5065], ["O", "4c", 0.1888, 0.1888, 0.8255], ["O", "4c", 0.2072, 0.2072, 0.1664]]}}, "notes_on_the_results": {"notes": ["Through its 6 O, Cu shares edges with 1 Mn and 1 I, and corners with 4 Mn and 4 I. Through its 6 O, Mn shares edges with 1 Cu and 1 I, and corners with 4 Cu and 4 I. Through its 6 O, I shares edges with 1 Cu and 1 Mn, and corners with 4 Cu and 4 Mn.", "The formation energy is relative to fcc Cu, antiferromagnetic δ-Mn (lower in r²SCAN than its usual form), solid I₂ and O₂ molecules.", "The band gap is indirect, from a point near k = (0.13, 0.13, 0.48) to a point near k = (0.06, 0.04, 0.01). The least direct gap lies at a point near k = (0.12, 0.12, 0.5). Here k is in the reciprocal axes of the conventional cell.", "Spin–orbit coupling changes the gap by at most a third, and on average narrows the direct gaps by under a third of the least one, so the bands are taken not to be inverted by it.", "Without a U, the gap in r²SCAN of a compound with moments on an open d shell can be several times too narrow."]}, "run_times": {"relaxation_and_ground_state": ["The learned potential PET-OMat, first guess at the structure, which DFT may not use (18 atoms): 10 s on 4 vCPUs (AMD EPYC).", "r²SCAN single point, 12 runs (18 atoms): from 16 s (150 k-points, light settings) to 53 s (150 k-points, spin-polarised, light settings) on 4 vCPUs (Intel Xeon), summing to 7.9 min.", "r²SCAN single point, 25 runs (spin-polarised): from 15 s (18 atoms, 150 k-points, light settings) to 84 s (36 atoms, 243 k-points) on 16 vCPUs, summing to 11 min.", "r²SCAN relaxation, 6 runs (spin-polarised): from 48 s (18 atoms, 192 k-points, 8 steps) to 2.3 min (36 atoms, 147 k-points, 8 steps) on 16 vCPUs (Intel Xeon), summing to 7.8 min.", "r²SCAN single point with band energies, 5 runs (18 atoms, spin-polarised): from 15 s (64 k-points, bands at 20 k-points) to 49 s (192 k-points, bands at 114 k-points) on 16 vCPUs (Intel Xeon), summing to 3.0 min.", "r²SCAN+SOC single point with band energies, 2 runs (18 atoms, 64 k-points): 31 s (with a search for the band edges over many further k-points) and 35 s (bands at 20 k-points) on 16 vCPUs (Intel Xeon).", "Together these used 6.7 vCPU-hours."]}}